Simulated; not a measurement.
{"formula": "AgAsTeO6", "space_group": "P-31c", "property": "point defect", "of": {"defect": "Pm on Ag's site"}, "method": {"name": "r²SCAN supercell at one k-point, searched from several starting structures in PBEsol, corrected for its size, and set against HSE06's band edges, with the 4f electrons of Pm held in the core, as many as Pm³⁺ has", "program": "VASP 6.6.1, with our DFT code for the band edges and the permittivity, and pydefect 0.10.1 for the correction", "known_error": "This sort of defect wasn't checked systematically, but donors' levels deeper than 0.1 eV were 0.4 eV from measured ones on average, and anion vacancies' 0.6 eV; any level at which the 4f shell of Pm gains or loses an electron is missing, and so is any charge that needs one; formation energies were 0.5 eV off for Schottky and Frenkel pairs, nearly all in halides, and a like calculation of neutral oxygen vacancies was 0.8 eV off."}, "notes": ["Charges from +2 to 0 were calculated, in a supercell of 72 atoms whose images lie 10.0 Å apart. There, at one mean-value k-point, away from Γ, VASP relaxed nine defect structures with PBEsol, and then, with r²SCAN, the best at each charge that the defect held. A relaxation stops, often at its first step in the second functional, once it is predicted to gain under 4 meV more in the first or 8 meV in the second, and that gain is counted. One that runs out of steps may have up to 50 meV left. The size correction (after Kumagai and Oba) uses a static permittivity of 6.1 to 10.9 by axis.", "The 4f electrons of Pm are held in the core, so any band edge, level or trapping that they would bring is left out.", "Only the nearest neighbours are listed, so longer bonds may be left out.", "The remaining notes are on the crystal's structure and ground state.", "r²SCAN puts Cu's and Ag's filled d levels too high, so such a compound's gap is typically 0.8 to 1.5 eV too narrow, and can close."], "caution": "Some of these results are doubtful; see the notes after them.", "structure": {"cell": {"a": 5.023, "c": 10.606}, "sites": [["Ag", "2b", 0, 0, 0], ["As", "2c", "1/3", "2/3", 0.25], ["Te", "2d", "2/3", "1/3", 0.25], ["O", "12i", 0.0135, 0.3848, 0.1504]], "relaxed_in": "r²SCAN", "starting_structure": "a calculated one from the Alexandria database"}, "values": {"host_band_gap_eV": 2.11, "stable_charges": [2, 1], "further_charges_may_be_stable": true, "transition_levels": [{"charges": "+2/+1", "above_valence_band_eV": null, "below_conduction_band_eV": null}], "formation_energy_with_fermi_level_at_valence_band_top_eV": {"+2": -0.94, "+1": null}, "formation_energy_with_fermi_level_in_mid_gap_eV": 1.17, "growth_for_these_energies": {"chemical_potentials_from_elements_at_0_K_eV": {"Pm": -9.92, "Ag": -0.13}, "in_equilibrium_with": ["solid TeO₂ from the Materials Project", "solid Ag₃AsO₄ from the Materials Project", "solid PmAsO₄ (structure by analogy)", "solid As₂Te₃O₁₁ from the Materials Project"]}, "unpaired_electrons_outside_4f_shells": {"+2": 0, "+1": 1}}, "ground_state": {"method": "r²SCAN", "program": "our DFT code", "energy_above_hull_meV_per_atom": 0, "magnetic_order": "none"}, "notes_on_the_results": {"notes": ["Aligned by the mean electrostatic potential, HSE06's valence-band top lies 0.94 eV below r²SCAN's, and its conduction-band bottom 0.41 eV above r²SCAN's, whose gap is 0.76 eV with the supercell's settings. These values leave out spin–orbit coupling, which narrows the ground state's gap by 0.05 eV. Unless it is said below, a deep level stays put while those edges move, so its depth changes by that edge's shift.", "It isn't known whether the defect can turn negative.", "At a charge of +2, it has 6 O at 2.44 Å, where Ag had 6 O at 2.48 Å. At a charge of +1 the defect has the localised electron. 18% of its orbital is on one Te, with 42% in all on six O nearby. The Te's 6 bonds to O, of 1.93 to 1.97 Å, lengthen by between 0.05 and 0.10 Å.", "By these energies the crystal can't form from O₂ at 1000 K and 1 bar (−1.10 eV for O), so the growth that needs the least of that gas is taken, whether or not it is the best.", "These further numbers aren't settled. The distortion that traps the electron costs 0.64 eV, so that its light would peak at 1.35 eV.", "At a charge of +1 the electron is loosely trapped. In our tests such ones came out up to 1.1 eV deeper than in HSE06, so that charge's energy and levels aren't settled. Whether a charge more negative than +1 is stable isn't known, since that turns on an energy that this method can't give.", "These numbers aren't settled, and are only for information. With the Fermi level at the valence-band top, the formation energy came out at 1.06 eV at a charge of +1 and 3.11 eV or less at 0. A bound isn't a run's energy, but that of the next charge with a weakly bound carrier added. A localised carrier's energy is from an orbital of the distorted cell without it, and moves with its band edge from r²SCAN to HSE06. Counted from the valence-band top, the runs put the level (+2/+1) at 1.99 eV.", "With the Fermi level less than 0.47 eV above the valence-band top its energy is below zero, so it would form until it had pushed the Fermi level back."]}, "run_times": {"this_property": ["Our DFT code, r²SCAN single point (18 atoms, 48 k-points): 11 s on 4 vCPUs (Intel Xeon).", "Our DFT code, HSE06 single point with band energies (18 atoms, 75 k-points, bands at 3 k-points): 97 s on 16 vCPUs (Intel Xeon).", "Our DFT code, r²SCAN single point with band energies (18 atoms, 108 k-points, bands at 4 k-points): 17 s on 4 vCPUs (Intel Xeon).", "Our DFT code, r²SCAN DFPT Γ-point phonons, permittivity and Born charges with their ground state (18 atoms, 108 k-points, further k-points of its own for the field's response): 1.8 min on 16 vCPUs (Intel Xeon).", "pydefect, finite-size charge corrections, 9 runs: 2 to 3 s each on 4 vCPUs (AMD EPYC), summing to 24 s.", "Its runs, timed or not, include those on the perfect crystal, and any on an element, but not those behind its hull of competing phases."]}}